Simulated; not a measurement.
{"formula": "KCaP3O9", "space_group": "P-6c2", "property": "barrier to an ion's migration", "of": {"ion": "K", "charge": 1, "mechanism": "vacancy", "path": "the easiest that leads in all three directions"}, "method": {"name": "r²SCAN in a supercell, on paths from nudged elastic bands in the learned potential PET-MAD", "program": "The DFT code, with UPET 0.3.1 and ASE 3.30 for the paths", "known_error": ""}, "notes": ["The barrier is the least energy, above the lowest form of one isolated vacancy, at which the hops that were found join into one network in three directions. The energy to make the vacancy, its binding to other defects, and zero-point motion are left out.", "The supercell has 84 atoms and repeats every 10.4 Å, with the crystal's lattice held. The vacancy is made by removing K⁺, against a uniform background charge, so no polaron goes with it.", "The potential's own figures and the size corrections come from structures that the learned potential PET-MAD relaxed and DFT didn't. The potential was trained on r²SCAN, and has no notion of charge.", "Each energy has its own size correction, for the strain between the defect and its periodic copies, which the potential finds in a cell of 252 atoms. By a sum over point charges, the charge's interaction with its copies makes the barrier too high by about 0.4 eV divided by the static permittivity, which wasn't calculated.", "The search follows a limited number of forms and hops, and can miss a lower path.", "Fixed settings of the search for hops, unless a run says otherwise: BFGS relaxes the defect's forms to 0.015 eV/Å or for 150 steps, whichever comes first. Each hop is first relaxed halfway along, in up to 5 of the roomiest ways past the atoms in between. Only hops that may bear on a barrier, and a few more, get a band, by one of those ways. Another way gets one only if its middle lies below that band's top, so a lower way can be missed. A band starts with 5 to 9 images between its ends, and has springs of 1 eV/Å² and the improved tangent. FIRE moves it to 0.3 eV/Å or for 25 steps, and then, with its top image climbing and looser limits for the others, to 0.04 eV/Å or for 80 steps. A band that passes a resting place is split there. A top image that hasn't settled is then moved on its own, by BFGS. A hop is given up if its ends relax to other places, if over 0.12 eV/Å is left on its top image, or if an atom jumps over 2.2 Å between images. In a larger cell BFGS relaxes each form and saddle to 0.01 eV/Å or for 110 steps, with a saddle kept from moving along its unstable mode, or along its band if none is found. It counts as lost there if its fastest atom's distance to one of its 4 nearest neighbours changes by over 0.3 Å. Any band still running 120 minutes into the search is stopped, and so is any relaxation at 180 minutes.", "Fixed settings of the denser bands in PET-MAD: up to 12 hops that still have no saddle, and may decide the easiest path or the barrier that was asked for, get such bands from two starts, and keep the lower. Those have 7 to 35 images between their ends, whatever number the run has set, and springs of 5 eV/Å². FIRE moves them whole for up to 250 steps, and only then do their top images climb, by BFGS. They are given up 220 minutes into the search, and in this potential the search's other two limits on time are 180 minutes longer than usual.", "Fixed settings of DFT's correction of a hop: it takes up to 10 quasi-Newton steps, which start from the potential's force constants and move no atom over 0.2 Å. They end once the next is predicted to change the energy by under 0.02 eV, or 0.06 after the last that is allowed, and that change is added. A saddle whose first forces reach 0.15 eV/Å (rms) is also tested by a step off it, if any step is left.", "The remaining notes are on the crystal's structure and ground state.", "The gap in r²SCAN is typically 20 to 30% too narrow, by our tests."], "values": {"barrier_in_all_three_directions_eV": 1.16, "hops_calculated_in_DFT": [{"between": "two K sites", "length_Å": 5.21, "direction": "along c", "saddle_above_the_lowest_form_eV": 0.9}, {"between": "two K sites", "length_Å": 6.81, "direction": "along a", "saddle_above_the_lowest_form_eV": 1.16}], "neighbours_of_the_moving_ion": {"at_the_limiting_saddle": "6 O at 2.51 to 2.80 Å and 4 P at 3.11 to 3.31 Å", "nearest_other_atom_there": "O at 3.48 Å", "nearest_O_there_had_they_not_moved": "2.11 to 3.00 Å", "nearest_O_when_it_is_on_its_lattice_site": "6 at 2.79 Å"}, "size_correction_in_the_barrier_eV": -0.18, "by_the_learned_potential_alone": {"barrier_in_all_three_directions_eV": 1.24, "energies_along_the_limiting_hop_without_size_correction_eV": [0.01, 0.27, 0.9, 1.41, 1.18, 1.03, 1.18, 1.42, 0.93, 0.28, 0.01], "limiting_hop_bows_by_Å": 1.8}}, "structure": {"cell": {"a": 6.813, "c": 10.429}, "sites": [["K", "2a", 0, 0, 0], ["Ca", "2c", "1/3", "2/3", 0], ["P", "6k", 0.4352, 0.0641, 0.25], ["O", "6k", 0.4402, 0.3016, 0.25], ["O", "12l", 0.0541, 0.3845, 0.1275]], "relaxed_in": "r²SCAN", "starting_structure": "a measured one from the Crystallography Open Database"}, "ground_state": {"method": "r²SCAN", "program": "dft", "energy_above_hull_meV_per_atom": 1, "magnetic_order": "none"}, "notes_on_the_results": {"notes": ["In the potential, and before any correction for the cell's size, the limiting hop has a resting place on the way, 0.39 eV below the saddle.", "On the potential's vacancy and saddle, r²SCAN found forces of 0.07 eV/Å (rms). Relaxing them in r²SCAN moved atoms by up to 0.14 Å. That took 1 step for the vacancy and 1 step for the saddle.", "The easiest path, which crosses the crystal along c, takes 0.90 eV, by a calculation that rests partly on structures which only the potential relaxed.", "In the supercell the potential has 1.19 eV for the saddle that limits its own easiest path, and on the same structures, with no atom moved, a second potential, PET-OMat, has 1.10 eV."]}, "run_times": {"this_property": ["The learned potential PET-MAD, relaxations and nudged elastic bands for a vacancy's hops, then single points of the smaller cell in PET-OMat (83 atoms, at least 2 paths, minima and saddles relaxed again with 251 atoms): 20 min on 16 vCPUs (AMD EPYC).", "The learned potential PET-MAD, finite-difference Hessian to precondition DFT's steps, 3 runs (83 atoms): 96 s to 1.7 min each on 4 vCPUs (AMD EPYC), summing to 4.9 min.", "r²SCAN single point, 6 runs (83 atoms, 1 k-point, charged cell): 23 to 31 s each on 4 vCPUs, summing to 2.7 min.", "Together these used 5.8 vCPU-hours."]}}